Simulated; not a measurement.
{"series": "Exchange of OiPr in MMe2(OiPr) with H2O, in the gas", "what_changes": "the central atom, M", "about": "These values are gathered from the members' own records, and the series may have further members that aren't given here. A pair of members is compared in the methods that have both. The methods disagree on it if two put it in opposite orders, each by more than any stated margin, and it's otherwise too close to tell if one is within that margin. Signs are counted likewise. A percentage is null where the mean size is within the margin. Agreement between methods doesn't show that they're right.", "quantities": [{"quantity": "the reaction's enthalpy at 298 K, in kJ/mol", "methods_and_checks": ["Single points, in Gaussian bases, on PBE0-D3(BJ) structures, with shared vibrational and spin–orbit terms. CCSD(T) is in a triple-zeta basis, with MP2's correction to quadruple zeta. A member may never have been made. The check that follows covers only the members that are marked as within it. On 30 measured exchange enthalpies (nearly all the mean, per ligand, of replacing all of a centre's halides, methyls or hydrides with HF or water), ωB97M-V is off by a mean of 5 kJ/mol (11%), and passes the marks that were set beforehand."], "members": [{"member": "AlMe2(OiPr)", "ωB97M-V": 0.9, "PBE0-D3(BJ)": 1.2, "r²SCAN-D4": 0.4, "ωB97M(2)": 1.3, "CCSD(T)": 2.4}, {"member": "GaMe2(OiPr)", "ωB97M-V": 2.2, "PBE0-D3(BJ)": 1.9, "r²SCAN-D4": 1.9, "ωB97M(2)": 3.3, "CCSD(T)": 5.3}, {"member": "InMe2(OiPr)", "ωB97M-V": 1.6, "PBE0-D3(BJ)": 2.0, "r²SCAN-D4": 1.9, "ωB97M(2)": 2.9, "CCSD(T)": 5.6}], "agreement": {"margin": 4.0, "all methods": {"on_each_member's_sign": {"agree": 0, "disagree": 0, "too_close_to_tell": 3}, "on_each_pair's_order": {"agree": 0, "disagree": 0, "too_close_to_tell": 3}}, "PBE0-D3(BJ) against ωB97M-V": {"on_each_member's_sign": {"agree": 0, "disagree": 0, "too_close_to_tell": 3}, "on_each_pair's_order": {"agree": 0, "disagree": 0, "too_close_to_tell": 3}, "mean_difference": 0.133, "mean_absolute_difference_as_percent_of_the_mean_size": null, "mean_absolute_difference_in_changes_between_members_as_percent_of_their_mean_size": null}, "r²SCAN-D4 against ωB97M-V": {"on_each_member's_sign": {"agree": 0, "disagree": 0, "too_close_to_tell": 3}, "on_each_pair's_order": {"agree": 0, "disagree": 0, "too_close_to_tell": 3}, "mean_difference": -0.167, "mean_absolute_difference_as_percent_of_the_mean_size": null, "mean_absolute_difference_in_changes_between_members_as_percent_of_their_mean_size": null}, "ωB97M(2) against ωB97M-V": {"on_each_member's_sign": {"agree": 0, "disagree": 0, "too_close_to_tell": 3}, "on_each_pair's_order": {"agree": 0, "disagree": 0, "too_close_to_tell": 3}, "mean_difference": 0.933, "mean_absolute_difference_as_percent_of_the_mean_size": null, "mean_absolute_difference_in_changes_between_members_as_percent_of_their_mean_size": null}, "CCSD(T) against ωB97M-V": {"on_each_member's_sign": {"agree": 0, "disagree": 0, "too_close_to_tell": 3}, "on_each_pair's_order": {"agree": 0, "disagree": 0, "too_close_to_tell": 3}, "mean_difference": 2.87, "mean_absolute_difference_as_percent_of_the_mean_size": null, "mean_absolute_difference_in_changes_between_members_as_percent_of_their_mean_size": null}}}, {"quantity": "the saddle point's enthalpy over the separate reactants at 298 K, in kJ/mol", "methods_and_checks": ["Single points, in Gaussian bases, on PBE0-D3(BJ) structures, with shared vibrational and spin–orbit terms. CCSD(T) is in a triple-zeta basis, with MP2's correction to quadruple zeta. A member may never have been made. The check that follows covers only the members that are marked as within it. A check on 9 measured activation energies (of β-hydride elimination from alkyls of B, Al and Ga, and of the decay of SiH4, Si2H6 and GeH4) missed its marks, as only 5 gave a saddle in PBE0. With ωB97M-V added for such saddles, 9 of the same cases give one, and ωB97M-V is off by a mean of 10 kJ/mol (6.3%), and most on Si2H6, whose saddle lies under its products. Its changes between like molecules are 83% off, and too few are clear for a verdict. Any complex of the two reactants isn't calculated here. Where a Lewis acid meets a base such as NH3 or H2O, the barrier from their complex can be higher by 100 kJ/mol or more."], "members": [{"member": "AlMe2(OiPr)", "note": "The saddle lies below the separate reactants, which first bind to each other. In enthalpy the saddle lies below the separate products, so parting those takes more than this barrier.", "ωB97M-V": -56.5, "PBE0-D3(BJ)": -63.5, "r²SCAN-D4": -69.4, "ωB97M(2)": -53.8, "CCSD(T)": -55.2}, {"member": "GaMe2(OiPr)", "note": "The saddle lies below the separate reactants, which first bind to each other. In enthalpy the saddle lies below the separate products, so parting those takes more than this barrier.", "ωB97M-V": -38.0, "PBE0-D3(BJ)": -43.1, "r²SCAN-D4": -50.2, "ωB97M(2)": -36.3, "CCSD(T)": -36.3}, {"member": "InMe2(OiPr)", "note": "The saddle lies below the separate reactants, which first bind to each other. In enthalpy the saddle lies below the separate products, so parting those takes more than this barrier.", "ωB97M-V": -57.5, "PBE0-D3(BJ)": -60.9, "r²SCAN-D4": -68.8, "ωB97M(2)": -55.6, "CCSD(T)": -55.1}], "agreement": {"margin": 4.0, "all methods": {"on_each_member's_sign": {"agree": 3, "disagree": 0}, "on_each_pair's_order": {"agree": 2, "disagree": 0, "too_close_to_tell": 1}}, "PBE0-D3(BJ) against ωB97M-V": {"on_each_member's_sign": {"agree": 3, "disagree": 0}, "on_each_pair's_order": {"agree": 2, "disagree": 0, "too_close_to_tell": 1}, "mean_difference": -5.17, "mean_absolute_difference_as_percent_of_the_mean_size": 10.2, "mean_absolute_difference_in_changes_between_members_as_percent_of_their_mean_size": 18.5}, "r²SCAN-D4 against ωB97M-V": {"on_each_member's_sign": {"agree": 3, "disagree": 0}, "on_each_pair's_order": {"agree": 2, "disagree": 0, "too_close_to_tell": 1}, "mean_difference": -12.1, "mean_absolute_difference_as_percent_of_the_mean_size": 23.9, "mean_absolute_difference_in_changes_between_members_as_percent_of_their_mean_size": 8.2}, "ωB97M(2) against ωB97M-V": {"on_each_member's_sign": {"agree": 3, "disagree": 0}, "on_each_pair's_order": {"agree": 2, "disagree": 0, "too_close_to_tell": 1}, "mean_difference": 2.1, "mean_absolute_difference_as_percent_of_the_mean_size": 4.1, "mean_absolute_difference_in_changes_between_members_as_percent_of_their_mean_size": 5.1}, "CCSD(T) against ωB97M-V": {"on_each_member's_sign": {"agree": 3, "disagree": 0}, "on_each_pair's_order": {"agree": 2, "disagree": 0, "too_close_to_tell": 1}, "mean_difference": 1.8, "mean_absolute_difference_as_percent_of_the_mean_size": 3.6, "mean_absolute_difference_in_changes_between_members_as_percent_of_their_mean_size": 5.6}}}]}